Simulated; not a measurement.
{"formula": "GdPtSb", "space_group": "F-43m", "property": "surface energy and band edges", "of": {"face": "(1 0 0)", "termination": "half a plane of Pt, with GdSb at 1.66 Å beneath it as cut"}, "method": {"name": "r²SCAN on a slab, with HSE06 for the band edges that are marked so", "program": "dft", "known_error": "Magnets with a gap are untested, and on ten faces of other crystals ionisation energies were on average 0.8 eV too low in r²SCAN and 0.4 eV off in HSE06, and up to 1.7 and 1.1 too low."}, "notes": ["Those differ slightly, which adds to the error of any difference between the runs, and can by itself fail a check.", "The slab was started in the crystal's magnetic order, and no other was tried at the face.", "The band edges given are the crystal's own.", "The surface stress is rough: in our test on one face of a metal, it went from 0.8 to 1.9 N/m with the mesh and the thickness.", "The moments are sizes, for each element's outermost atoms, however deep those lie. Each is within a sphere whose radius is about 0.4 of its atom's shortest bond, so a change in that bond at the face changes the value by that alone.", "The cut leaves half of one plane on each side, and a face that ends in a whole plane can have very different values.", "The cut breaks 9.1 Gd–Pt (2.87 Å), 9.1 Gd–Sb (3.31 Å) and 9.1 Pt–Sb (2.87 Å) bonds per nm², for the two new faces together.", "The slab's atoms weren't shaken in DFT, so any distortion that orders the orbitals at the face may have been missed. In our tests with a U on six faces whose ions have a choice of orbitals, shaking lowered two surface energies, by 12 and 23%.", "The slab is bare and stoichiometric. A learned potential (PET-OMat, with Tb for Gd) chose its cut and starting positions, from which r²SCAN relaxed it, with its middle held. A reconstruction may have been missed.", "The remaining notes are on the crystal's structure and ground state.", "The ground state's two gaps alone don't show whether spin–orbit coupling has inverted the bands.", "With spin–orbit coupling a gap in r²SCAN is usually too narrow, unless the bands are inverted, so it needn't be nearer the real one than the gap without.", "r²SCAN can choose the wrong magnetic order, or give one to a crystal that really has none."], "caution": "Some of these results are doubtful; see the notes after them.", "values": {"surface_energy_J_per_m2": 1.12, "ionisation_energy_eV": 3.89, "electron_affinity_eV": 3.51, "ionisation_energy_hse06_eV": 3.92, "electron_affinity_hse06_eV": 3.14, "work_function_eV": 3.74, "gap_at_face_eV": 0.0, "tensile_surface_stress_averaged_over_directions_N_per_m": 0.1, "outer_atoms_move_out_from_slab_middle_A": {"Pt": -0.61}, "moment_within_spheres_of_topmost_atoms_μB": {"Gd": 7.0}, "their_moment_within_spheres_in_the_crystal_μB": {"Gd": 7.04}}, "structure": {"cell": {"a": 6.629}, "sites": [["Gd", "4a", 0, 0, 0], ["Pt", "4c", 0.25, 0.25, 0.25], ["Sb", "4b", 0.5, 0.5, 0.5]], "relaxed_in": "r²SCAN", "starting_structure": "a calculated one from the Materials Project", "slab": {"atoms": 72, "thickness_A": 19.9, "surface_cell": {"a": 9.37, "b": 9.37, "gamma": 90.0}}}, "ground_state": {"method": "r²SCAN", "program": "dft", "energy_above_hull_meV_per_atom": 0, "magnetic_order": "antiferromagnetic"}, "notes_on_the_results": {"notes": ["The slab has next to no gap. That may be because its faces have states of their own, but also because its d or f electrons have filled other orbitals than in the crystal, so all its values are doubtful.", "HSE06 was run on a mesh that is coarse for a slab with no gap, so its band edges are less sure.", "The values leave out spin–orbit coupling, which takes the crystal's gap from 0.38 to 0.20 eV, and can move both band edges. If it inverts the bands, the real face may have states that cross the gap.", "Another cut of this face gives 1.2 J/m², as the mean of its two sides.", "The remaining notes are on the crystal's structure and ground state.", "Learned potentials relaxed some other structures of this formula and put them higher, and DFT didn't calculate them, so one may still be lower.", "Without spin–orbit coupling, a narrow gap in r²SCAN of a compound of Sb, Te, Hg or Tl can be too wide as well as too narrow."]}, "run_times": {"this_property": ["The learned potential PET-OMat, first guess at the structure, which DFT may not use (6 atoms): 10 s on 4 vCPUs (AMD EPYC).", "The learned potential PET-OMat, screening and relaxations of candidate slabs, 3 runs (at most 96 atoms): from 29 s (1 face) to 93 s (8 faces) on 16 vCPUs (AMD EPYC), summing to 2.6 min.", "r²SCAN relaxation in a fixed cell, 10 runs (spin-polarised, cell with vacuum): from 18 s (12 atoms, 25 k-points, 4 steps) to 5.7 min (72 atoms, 9 k-points, 5 steps) on 16 vCPUs (AMD EPYC), summing to 18 min.", "r²SCAN relaxation in a fixed cell (72 atoms, 16 k-points, spin-polarised, cell with vacuum, 2 steps): 3.4 min on 32 vCPUs (AMD EPYC).", "r²SCAN single point, 19 runs (spin-polarised): from 18 s (12 atoms, 99 k-points) to 7.3 min (72 atoms, 36 k-points, cell with vacuum) on 16 vCPUs (AMD EPYC), summing to 33 min.", "r²SCAN single point, 4 runs (spin-polarised): from 21 s (6 atoms, 180 k-points) to 59 s (18 atoms, 36 k-points, cell with vacuum) on 4 vCPUs (AMD EPYC), summing to 2.5 min.", "r²SCAN single point with band energies, 3 runs (spin-polarised, cell with vacuum): from 2.2 min (36 atoms, 18 k-points, bands at 18 k-points) to 15 min (72 atoms, 36 k-points, bands at 12 k-points) on 16 vCPUs (AMD EPYC), summing to 23 min.", "r²SCAN single point with band energies, 2 runs (6 atoms, bands at 1 k-point, spin-polarised): 8 s (49 k-points) and 11 s (108 k-points) on 4 vCPUs (AMD EPYC).", "HSE06 single point with band energies (6 atoms, 49 k-points, bands at 2 k-points, spin-polarised): 26 s on 16 vCPUs (AMD EPYC).", "PBEsol+U single point, 2 runs (6 atoms, 25 k-points, spin-polarised): 4 to 5 s each on 4 vCPUs (AMD EPYC).", "PBEsol+U search for the lowest filling of the orbitals (6 atoms, 25 k-points, spin-polarised, light settings): 2 s on 4 vCPUs (AMD EPYC).", "HSE06 single point with band energies (6 atoms, 49 k-points, bands at 2 k-points, spin-polarised): 64 s on 16 vCPUs (AMD EPYC).", "HSE06 single point, 3 runs (spin-polarised, cell with vacuum): from 2.1 min (12 atoms, 25 k-points) to 6.7 min (30 atoms, 9 k-points) on 16 vCPUs (AMD EPYC), summing to 13 min.", "HSE06 single point (48 atoms, 9 k-points, spin-polarised, cell with vacuum): 8.9 min on 32 vCPUs (AMD EPYC).", "Together these used 31 vCPU-hours.", "These runs were for 4 cuts of its faces together."]}}